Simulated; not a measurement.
{"formula": "SnO2", "space_group": "Pa-3", "property": "point defect", "of": {"defect": "Al on Sn's site"}, "method": {"name": "DD-RSH-CAM supercell at one k-point, with the atoms held where r²SCAN left them after a search in PBEsol, and corrected for its size", "program": "VASP 6.6.1, with our DFT code for the band gap and the permittivities, and pydefect 0.10.1 for the correction", "known_error": "Four deep acceptors' levels were 0.4 to 1.2 eV deeper than measured."}, "notes": ["The remaining notes are on the crystal's structure and ground state.", "The gap of an oxide of Zn, Cd, In or tetravalent Sn in r²SCAN is often half the real one."], "caution": "Some of these results are doubtful; see the notes after them.", "values": {"stable_charges": null, "transition_levels": null}, "structure": {"cell": {"a": 5.101}, "sites": [["Sn", "4a", 0, 0, 0], ["O", "8c", 0.3397, 0.3397, 0.3397]], "relaxed_in": "r²SCAN", "starting_structure": "a calculated one from the Materials Project"}, "ground_state": {"method": "r²SCAN", "program": "our DFT code", "energy_above_hull_meV_per_atom": 99, "magnetic_order": "none"}, "notes_on_the_results": {"notes": ["Charges from +3 to −1 were calculated, in a supercell of 96 atoms whose images lie 10.2 Å apart. There, at one mean-value k-point, away from Γ, VASP relaxed 17 defect structures with PBEsol, and then, with r²SCAN, the best at each charge that the defect held. A relaxation stops, often at its first step in the second functional, once it is predicted to gain under 4 meV more in the first or 8 meV in the second, and that gain is counted. One that runs out of steps may have up to 50 meV left. The size correction (after Kumagai and Oba) uses a static permittivity of 21.", "VASP then ran DD-RSH-CAM on six of the defect's structures and on the perfect cell, with the atoms held. Those are the states that were stable in r²SCAN or might become so, and the hybrid hasn't tested any other charge. The valence-band top is the perfect cell's highest level, moved by r²SCAN's step from its k-point to the true top, and the gap of 3.4 eV is DD-RSH-CAM's by our DFT code. These values leave out spin–orbit coupling, which hardly changes the ground state's gap. DD-RSH-CAM's share of exact exchange falls from 100% at short range to 21% at long range, which is the inverse of the crystal's electronic permittivity, and is half way between at 0.3 Å.", "Its levels in DD-RSH-CAM aren't settled, since not every run finished soundly.", "Counting from the valence-band top, the study from r²SCAN's energies, in HSE06's gap of 2.6 eV, has (+3/+2) at 0.36 eV; (+2/+1) at 0.91 eV; (+1/0) at 1.02 eV; (0/−1) at 1.02 eV. That puts (+3/+2) 2.20 eV, (+2/+1) 1.66 eV, (+1/0) 1.55 eV and (0/−1) 1.54 eV below HSE06's conduction-band bottom. That study's energy at a charge of 0 isn't plain r²SCAN's, whose self-interaction tends to spread a carrier. The trapped hole's energy is taken from its orbital, as calculated in the same structure without that carrier. Not all of that study's levels are settled.", "These further numbers aren't settled. By DD-RSH-CAM's own states, at +2, +1, 0 and −1, (+2/+1) lies 1.57 eV above the valence-band top, the metastable (0/−1) lies 1.65 eV below the conduction-band bottom and (+1/−1) lies 1.49 eV below the conduction-band bottom.", "The remaining notes are on the crystal's structure and ground state.", "The crystal lies 99 meV per atom above another structure of this formula, one from the Materials Project in space group P4_2/mnm."]}, "run_times": {"this_property": ["Our DFT code, r²SCAN DFPT permittivity and Born charges with their ground state (12 atoms, 108 k-points, further k-points of its own for the field's response): 16 s on 16 vCPUs (AMD EPYC).", "Our DFT code, RPA@r²SCAN dielectric matrix at one q-point with its ground state (12 atoms, 4 k-points, 1,191 empty bands, 150 eV screening cutoff): 12 s on 16 vCPUs (Intel Xeon).", "Our DFT code, DD-RSH-CAM single point (12 atoms, 5×5×5 k-mesh): 22 s on 16 vCPUs (Intel Xeon).", "Our DFT code, DD-RSH-CAM's screened stand-in single point with band energies (12 atoms, 5×5×5 k-mesh, bands at 1 k-point): 25 s on 16 vCPUs (Intel Xeon).", "Our DFT code, r²SCAN single point (12 atoms, 5×5×5 k-mesh): 7 s on 4 vCPUs (Intel Xeon).", "Our DFT code, HSE06 single point with band energies (12 atoms, 5×5×5 k-mesh, bands at 1 k-point): 22 s on 16 vCPUs (Intel Xeon).", "Our DFT code, r²SCAN single point with band energies (12 atoms, 128 k-points, bands at 4 k-points): 6 s on 4 vCPUs (Intel Xeon).", "Our DFT code, r²SCAN DFPT Γ-point phonons, permittivity and Born charges with their ground state (12 atoms, 108 k-points, further k-points of its own for the field's response): 27 s on 16 vCPUs (AMD EPYC).", "pydefect, finite-size charge corrections, 26 runs: 2 to 4 s each on 4 vCPUs, summing to 65 s.", "Its runs, timed or not, include those on the perfect crystal, and the semilocal search for the defect's structures."]}}